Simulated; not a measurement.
{"formula": "Sn(IO3)4", "space_group": "P-1", "property": "point defect", "of": {"defect": "F on O's site", "site": ["O", "2i", 0.2672, 0.1377, 0.5533]}, "method": {"name": "r²SCAN+rVV10 supercell at one k-point, searched from several starting structures in PBEsol, corrected for its size, and set against HSE06's band edges", "program": "VASP 6.6.1, with our DFT code for the band edges and the permittivity, and pydefect 0.10.1 for the correction"}, "notes": ["The remaining notes are on the crystal's structure and ground state.", "The gap in r²SCAN+rVV10 is typically 20 to 30% too narrow, by our tests."], "caution": "Some of these results are doubtful; see the notes after them.", "structure": {"cell": {"a": 5.054, "b": 6.196, "c": 8.338, "alpha": 88.43, "beta": 88.81, "gamma": 89.26}, "sites": [["Sn", "1a", 0, 0, 0], ["I", "2i", 0.0142, 0.2946, 0.6544], ["I", "2i", 0.4969, 0.2293, 0.2598], ["O", "2i", 0.1435, 0.2515, 0.8605], ["O", "2i", 0.1585, 0.563, 0.6209], ["O", "2i", 0.2143, 0.0563, 0.2], ["O", "2i", 0.2672, 0.1377, 0.5533], ["O", "2i", 0.3057, 0.7996, 0.9261], ["O", "2i", 0.3479, 0.4818, 0.2094]], "relaxed_in": "r²SCAN+rVV10", "starting_structure": "a measured one from the Crystallography Open Database"}, "values": {"host_band_gap_eV": 4.21, "stable_charges": [1, -1], "transition_levels": [{"charges": "+1/-1", "above_valence_band_eV": 2.6, "below_conduction_band_eV": 1.61}], "formation_energy_with_fermi_level_at_valence_band_top_eV": {"+1": -1.34, "0": 1.63, "-1": 3.85}, "formation_energy_with_fermi_level_in_mid_gap_eV": 0.76, "growth_for_these_energies": {"chemical_potentials_from_elements_at_0_K_eV": {"F": -2.1, "O": 0.0}, "in_equilibrium_with": ["solid I₂O₅ from the Materials Project", "solid SnO₂ from the Materials Project", "solid SnI₂O₆F₂"]}, "capture_of_a_carrier": {"charge_before": -1, "captures": "hole", "zero_phonon_line_eV": 2.22, "relaxation_energy_eV": 0.77, "mean_phonon_energy_meV": 51, "huang_rhys_factor": null, "classical_barrier_to_nonradiative_capture_eV": 0.67, "emission_peak_if_radiative_eV": 1.44, "emission_width_at_300_K_eV": 0.54}}, "ground_state": {"method": "r²SCAN+rVV10", "program": "our DFT code", "energy_above_hull_meV_per_atom": 4, "magnetic_order": "none"}, "notes_on_the_results": {"notes": ["Charges from +1 to −1 were calculated, in a supercell of 68 atoms whose images lie 10.3 Å apart. There, at one mean-value k-point, away from Γ, VASP relaxed 13 defect structures with PBEsol, and then, with r²SCAN+rVV10, the best at each charge that the defect held. A relaxation stops, often at its first step in the second functional, once it is predicted to gain under 4 meV more in the first or 8 meV in the second, and that gain is counted. One that runs out of steps may have up to 50 meV left. The size correction (after Kumagai and Oba) uses a static permittivity of 8.3 to 13.5 by axis. Of three sites it is on the one that is lowest at a charge of +1, by 0.33 and 0.38 eV in PBEsol. Its other charges were started only there, and on another site its levels may differ. Of the six sites that O has, only three were calculated.", "Aligned by the mean electrostatic potential, HSE06's valence-band top lies 0.60 eV below r²SCAN+rVV10's, and its conduction-band bottom 0.29 eV above r²SCAN+rVV10's, whose gap is 3.32 eV with the supercell's settings. These values leave out spin–orbit coupling, which narrows the ground state's gap by 0.04 eV. Unless it is said below, a deep level stays put while those edges move, so its depth changes by that edge's shift.", "The level (+1/−1) takes more than one electron at once (negative U), and there the charge 0 lies 0.38 eV higher.", "At a charge of +1, it has 1 I at 1.99 Å, where O had 1 I at 1.81 Å. At a charge of −1, it has 2 I at 2.34 to 2.40 Å and 1 O at 2.76 Å, where O had 1 I at 1.81 Å, and lies 0.7 Å off the site, and one O atom has moved 1.3 Å towards the defect's site.", "By these energies the crystal can't form from I₂ and O₂ at 1000 K and 1 bar (−1.06 eV for I and −1.10 eV for O), so, of the growths that its competing phases allow, the one that needs the least of those gases is taken, whether or not it is the best. These energies put the crystal 4 meV per atom above its competing phases of other formulas, which is within the functional's error, so it is taken as level with them, which narrows the chemical potentials' range or fixes them.", "At a charge of −1 the defect can capture a hole from the valence-band top, which frees 2.22 eV. The atoms then move, by 5.6 amu^½ Å in mass-weighted distance, and give 0.77 eV to phonons, so the emission peaks at 1.44 eV. Of that relaxation, 0.15 eV is the correction for the cell's size, mostly for the ions' polarisation beyond it. The motion and its forces are only those within the cell. By the forces that set off that motion, the phonons' mean energy is 51 meV, and so the Huang–Rhys factor is 15. That makes the band 0.47 eV wide at half its height in the cold, and 0.54 eV at 300 K. The two states' parabolas cross 0.67 eV up, which is the classical barrier to capture without light. Any error in HSE06's gap passes into these energies. This capture is at the level (0/−1), 2.22 eV above the valence-band top and 1.99 eV below the conduction-band bottom. That isn't among the levels above, since the state at a charge of 0 misses being stable by 0.38 eV where it comes nearest. In that state, with one unpaired electron and 66% of the atoms' spin on one I and one O, it has 2 I at 2.28 to 2.54 Å, where O had 2 I at 1.81 to 2.74 Å, and lies 0.3 Å off the site. Stiff modes rule the phonons' mean energy, and far softer ones the atoms' motion, so that Huang–Rhys factor can't be trusted. The hole is taken from its band's edge, though by this method it first traps itself in this crystal, by 0.45 eV, which would lower the zero-phonon line by as much. In our tests in GaN, this method's emission peaks were 0.15 to 0.9 eV too low.", "With the Fermi level less than 1.34 eV above the valence-band top, or less than 0.36 eV below the conduction-band bottom, its energy is below zero, so it would form until it had pushed the Fermi level back.", "Only the nearest neighbours are listed, so longer bonds may be left out. HSE06 often makes so wide a gap too narrow, by a few tenths of an eV or, in the widest, by over 2 eV, so levels may lie further from one edge or both than is given, and one just inside the true gap may be missed. The edges' error also passes into the formation energies of charged states, and of those with a shallow or localised carrier."], "on_the_method": {"known_error": "Twenty donors' levels were 0.15 eV from measured ones on average, but the seven deeper than 0.1 eV were 0.4 off and the worst 1.4; formation energies were 0.5 eV off for Schottky and Frenkel pairs, nearly all in halides, and a like calculation of neutral oxygen vacancies was 0.8 eV off."}}, "run_times": {"this_property": ["Our DFT code, r²SCAN single point (17 atoms, 36 k-points): 15 s on 4 vCPUs (AMD EPYC).", "Our DFT code, r²SCAN single point (17 atoms, 144 k-points): 12 s on 16 vCPUs (AMD EPYC).", "Our DFT code, r²SCAN single point with band energies, 3 runs (17 atoms, 36 k-points): from 8 s (bands at 30 k-points) to 17 s (bands at 131 k-points) on 16 vCPUs (AMD EPYC), summing to 35 s.", "Our DFT code, HSE06 single point with band energies (17 atoms, 24 k-points, bands at 5 k-points): 77 s on 16 vCPUs (AMD EPYC).", "Our DFT code, r²SCAN single point with band energies (17 atoms, 72 k-points, bands at 4 k-points): 8 s on 16 vCPUs (AMD EPYC).", "Our DFT code, r²SCAN DFPT Γ-point phonons, permittivity and Born charges with their ground state (17 atoms, 36 k-points, further k-points of its own for the field's response): 36 s on 16 vCPUs (AMD EPYC).", "pydefect, finite-size charge corrections, 13 runs: 2 to 3 s each on 4 vCPUs, summing to 27 s.", "Its runs, timed or not, include those on the perfect crystal, and any on an element, but not those behind its hull of competing phases."]}}